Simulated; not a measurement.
{"formula": "Al(NH3)3Cl3", "space_group": "P-1", "property": "spin–orbit splittings at the band edges", "method": {"name": "r²SCAN with spin–orbit coupling", "program": "dft", "known_error": "In our tests on 11 semiconductors with no atom heavier than tellurium, r²SCAN's split-off energies were typically 5% under the measured ones (in Carrier and Wei, arXiv:cond-mat/0403409), while its gaps are usually too narrow, and its spin splittings have had only one test against measurement (Sakano et al., arXiv:1205.3005)."}, "notes": ["The bands, and so the gap, were made self-consistent with spin–orbit coupling, with no atom moved.", "The crystal has an inversion, which with time reversal keeps every level twofold, so no band's spins are split.", "Coordinates of k are in the reciprocal axes of the conventional cell.", "The remaining notes are on the crystal's structure and ground state.", "In a crystal of molecules, the gap in r²SCAN+rVV10 was typically 35 to 45% narrower than by G₀W₀ in our tests."], "structure": {"cell": {"a": 5.675, "b": 6.457, "c": 9.38, "alpha": 86.32, "beta": 87.11, "gamma": 84.48}, "sites": [["Al", "1a", 0, 0, 0], ["Al", "1h", 0.5, 0.5, 0.5], ["N", "2i", 0.1777, 0.9899, 0.8076], ["N", "2i", 0.2068, 0.7503, 0.0736], ["N", "2i", 0.2721, 0.3253, 0.4243], ["H", "2i", 0.0702, 0.0417, 0.7262], ["H", "2i", 0.1105, 0.332, 0.4778], ["H", "2i", 0.1455, 0.6101, 0.0591], ["H", "2i", 0.2419, 0.8415, 0.7846], ["H", "2i", 0.2326, 0.7521, 0.1808], ["H", "2i", 0.24, 0.3594, 0.3189], ["H", "2i", 0.316, 0.0803, 0.7984], ["H", "2i", 0.3325, 0.1708, 0.4304], ["H", "2i", 0.3739, 0.7439, 0.0264], ["Cl", "2i", 0.2578, 0.8049, 0.4273], ["Cl", "2i", 0.2636, 0.2139, 0.0855], ["Cl", "2i", 0.2938, 0.4893, 0.722]], "relaxed_in": "r²SCAN+rVV10", "starting_structure": "a guess, made by putting other elements into another crystal's structure, and relaxing or resizing it with learned potentials"}, "values": {"r²SCAN_gap_without_the_coupling_eV": 5.68, "r²SCAN_gap_with_the_coupling_eV": 5.67, "valence_top_at": "zone-boundary point k = (0.5, 0, 0)", "conduction_bottom_at": "Γ", "valence_spin_splitting_meV": 0, "valence_spin_splitting_coefficient_α_eV_Å": 0, "conduction_spin_splitting_meV": 0, "conduction_spin_splitting_coefficient_α_eV_Å": 0}, "ground_state": {"method": "r²SCAN+rVV10", "program": "dft", "energy_above_hull_meV_per_atom": 0, "magnetic_order": "none"}, "notes_on_the_results": {"notes": ["Without the coupling, neither edge is a threefold level that lies clear of the other bands, so no split-off energy is given."]}, "run_times": {"this_property": ["r²SCAN single point, 2 runs (32 atoms): 7 s (32 k-points) and 26 s (112 k-points) on 16 vCPUs (Intel Xeon).", "r²SCAN single point with band energies, 2 runs (32 atoms, 32 k-points): 6 s (bands at 14 k-points) and 14 s (bands at 134 k-points) on 16 vCPUs (Intel Xeon).", "r²SCAN+SOC single point with band energies (32 atoms, 32 k-points, with a search for the band edges over many further k-points): 32 s on 16 vCPUs (Intel Xeon).", "Together these used 23 vCPU-minutes."]}}